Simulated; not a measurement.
{"formula": "K2HgZrI6", "space_group": "R3", "property": "orbital make-up of the electronic states", "method": {"name": "r²SCAN+rVV10, with Löwdin's projections of the states", "program": "our DFT code", "known_error": "In our tests on 61 crystals, our DFT code and VASP agreed within 0.05 eV on a centre and 1 point on a share nine times in ten, but another choice of orbitals often changes a share by 10 to 60% of itself, and typically moves a centre by 0.1 eV, or by 0.3 for an early metal's d and 0.7 for a metal's p."}, "notes": ["Our DFT code projects the states on free atoms' orbitals, made orthogonal by Löwdin's method, and our own script averages over energy, so counts and shares are approximate.", "A shell's centre is the mean energy of the middle 80% of its filled states, over all its element's atoms, and its marks are the means around their 10% and 90% points. Its count includes its share of the bonds, so a formally empty shell has one too.", "Energies are from the valence-band top, and states are counted down to −17 eV. A shell may have gaps between its marks, so its centre is a mean and needn't be a level. Weight in a distant band can pull a mark far out, and the centre too.", "The shares of the highest filled and the lowest empty state are means over any states that are degenerate with them. Those within 0.3 eV can differ, since a flatter band nearby can outweigh that state.", "These states are calculated without spin–orbit coupling, which would split Hg 5d and I 5p.", "The remaining notes are on the crystal's structure and ground state.", "The gap of a halide in r²SCAN+rVV10 is typically 25 to 35% too narrow, by our tests."], "caution": "Some of these results are doubtful; see the notes after them.", "structure": {"cell": {"a": 8.838, "c": 19.234}, "sites": [["K", "3a", 0, 0, 0], ["K", "3a", 0, 0, 0.4455], ["Hg", "3a", 0, 0, 0.1991], ["Zr", "3a", 0, 0, 0.6793], ["I", "9b", -0.0013, 0.7351, 0.593], ["I", "9b", 0.052, 0.4186, 0.4326]], "relaxed_in": "r²SCAN+rVV10", "starting_structure": "a calculated one from the Alexandria database"}, "values": {"filled_shells": {"K 3p": {"electrons_per_atom": 6.0, "centre_eV": -13.95, "lower_mark_eV": -14.0, "upper_mark_eV": -13.9}, "Hg 5d": {"electrons_per_atom": 10.0, "centre_eV": -4.95, "lower_mark_eV": -5.0, "upper_mark_eV": -4.8}, "Zr 4d": {"electrons_per_atom": 2.6, "centre_eV": null, "lower_mark_eV": null, "upper_mark_eV": -1.8}, "I 5p": {"electrons_per_atom": 5.4, "centre_eV": -2.25, "lower_mark_eV": -3.5, "upper_mark_eV": -1.2}}, "shares_within_0.3_eV_of_the_valence_band_top_percent": {"I 5p": 43, "Zr 4d": 5, "the rest": 52}, "shares_within_0.3_eV_of_the_conduction_band_bottom_percent": {"Zr 4d": 78, "I 5p": 16, "the rest": 6}, "shares_of_the_highest_filled_state_percent": {"I 5p": 46, "Zr 4d": 1, "the rest": 53}, "shares_of_the_lowest_empty_state_percent": {"Zr 4d": 75, "I 5p": 10, "the rest": 15}}, "ground_state": {"method": "r²SCAN+rVV10", "program": "our DFT code", "energy_above_hull_meV_per_atom": 99, "magnetic_order": "none"}, "notes_on_the_results": {"notes": ["Part of Zr 4d lies far down, among the s bands, which pull its lower mark down to −8.0 eV, and can pull its centre too, which comes out at −3.06 eV, so neither is given as a value.", "The highest energy at which K 3p holds most of the states is −13.88 eV, and the next band begins 0.95 eV above that.", "The rest of the states lies in shells that aren't named, such as most elements' outer s, or in no orbital, as between the atoms. At the valence-band top it is so large that the named shells are a poor description. Most metals' empty p shells aren't projected on, so their neighbours' counts and shares take in part of that weight.", "The remaining notes are on the crystal's structure and ground state.", "The crystal's relaxation moved far from the starting structure."]}, "run_times": {"this_property": ["Our DFT code, r²SCAN+rVV10 single point with density of states (10 atoms, 4×4×4 k-mesh, 8×8×8 k-mesh for the density of states): 88 s on 16 vCPUs (Intel Xeon)."]}}